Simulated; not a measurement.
{"material": "amorphous Hf₀.₉Ba₀.₁O₁.₉ on Si", "family": "amorphous insulators on silicon, germanium and other cubic channels", "design": {"channel": "Si", "host": "Hf", "guest": "Ba", "share": 0.1, "nitrogen": 0}, "what": "one periodic stack of amorphous Hf₀.₉Ba₀.₁O₁.₉ and Si(001), with two interfaces", "formula": "Ba4Hf34O88Si88", "method": "A stack is periodic, with two abrupt interfaces on Si(001), and has no native oxide, interlayer, hydrogen or fixed charge. The insulator has just enough extra anions to take the electrons of the faces' cut bonds. The insulator was melted and quenched between the faces by the learned potential PET-MAD, with every mass set to 25 u, under restraints that keep the channel whole, its back bonds free of anions, the anions apart and the film unpolarised. Then r²SCAN relaxed it for up to about eight steps at one k-point, with the channel's inner planes held, and lined up the two sides by the potentials at their atoms. The insulator's edges are medians over 6 cells of the glass alone, which PET-MAD quenched and r²SCAN relaxed. They are from PBE0 with 1/ε∞ of exact exchange, in one snapshot of PET-MAD's zero-point and 300 K vibrations. The channel's edges are HSE06's at r²SCAN's lattice, with the valence edge raised as spin–orbit coupling raises r²SCAN's. The code is our DFT code, but for the channel's lattice and spin–orbit shift and the glass's ε∞, which are VASP's.", "check_against_measurements": {"summary": "This method failed its check, against internal photoemission from one group on 12 channels and photoemission from seven groups on silicon. Between channels, a change in the insulator's conduction edge over the channel's valence edge was 0.68 eV off (root mean square), where 0.5 was allowed and predicting no change gives 0.70. A change of insulator was 0.69 eV off for electrons, against 0.64, and 0.87 for holes, against 0.92. Without silica, both were about twice as far off as predicting no change. Against internal photoemission, the conduction edges of insulators other than silica lay 0.5 eV too low on silicon, on average, and 0.5 eV too high on germanium. Barriers for holes were 0.7 eV too high on average, and Al₂O₃'s and HfO₂'s on silicon 0.9 to 2.3 eV too high. Nine of the alloy channels weren't compared, SiGe among them. The channel's gap, which the barrier for electrons subtracts, is unchecked, as are the density, the permittivity and the bonds.", "properties": {}}, "caveats": ["The potential feels no long-range field, and it sets where the ions near the interface end up, and so the interface's dipole. Melting eight pairs again in r²SCAN moved their mean barriers by up to 0.7 eV, and the standard errors leave that out.", "A stack has a gap if r²SCAN gives it over 0.3 eV at its one k-point. The others are averaged in, and the mean is unsound if they are the majority.", "By our own rule, a cell is partly crystallised if its cations' strongest Bragg peak is over half a perfect crystal's. Glassy ones have 0.15 to 0.4 of it, and some lie between.", "The hybrid's gaps of these glasses can miss those of real films by about 2 eV either way. Silica's is 9.9 eV against a measured 8.9 (Afanas'ev and Stesmans, 2000)."], "against_photoemission": "This very pair wasn't compared. In the check's HfO₂ on Si, the insulator's conduction edge over the channel's valence edge is 0.65 eV below the median of 3 series of measurements (whose values span 0.1 eV), and the barrier for holes is 1.12 eV above the median of 6 series of measurements (whose values span 0.6 eV). In the check's Hf₀.₉Si₀.₁O₂ on Si, the insulator's conduction edge over the channel's valence edge is 0.25 eV below one group's measured value, and the barrier for holes is 0.63 eV above one group's measured value. This design may miss by another amount.", "this_stack": {"electron_barrier_ev": 1.317, "hole_barrier_ev": 3.622, "r2scan_gap_at_one_k_point_ev": 1.178}, "mean_of_all_stacks": {"electron_barrier_ev": 1.687, "hole_barrier_ev": 3.251, "percent_with_a_gap": 100.0}, "partly_crystallised": false, "strongest_bragg_peak_of_the_cations": 0.269, "mean_atom_of_the_channel_faces": {"bonds_to_insulator_anions": 2.0, "bonds_to_insulator_cations": 0.0, "bonds_along_the_face": 0.0, "share_with_under_four_bonds": 0.0}, "largest_force_left_ev_angstrom": 0.524, "quench_ps": 14.1, "structure_from_learned_potential": {"lattice_angstrom": [[10.88, 0.0, 0.0], [0.0, 10.88, 0.0], [0.0, 0.0, 30.504]], "sites_fractional": [["Si", 0.9696, 0.9735, 0.4454], ["Si", 0.3103, 0.2699, 0.445], ["Si", 0.0268, 0.5144, 0.449], ["Si", 0.2199, 0.7375, 0.4477], ["Si", 0.5425, 0.035, 0.4508], ["Si", 0.7358, 0.2598, 0.4626], ["Si", 0.4789, 0.5065, 0.4409], ["Si", 0.7735, 0.755, 0.4451], ["Si", 0.1322, 0.3642, 0.4068], ["Si", 0.3962, 0.1215, 0.4001], ["Si", 0.1197, 0.8771, 0.4009], ["Si", 0.3638, 0.6398, 0.3992], ["Si", 0.632, 0.3815, 0.4042], ["Si", 0.8617, 0.1288, 0.4054], ["Si", 0.6314, 0.8773, 0.4054], ["Si", 0.883, 0.6163, 0.4011], ["Si", 0.9978, 0.246, 0.3603], ["Si", 0.2526, 0.0013, 0.3581], ["Si", 0.0006, 0.7494, 0.356], ["Si", 0.2475, 0.4974, 0.3577], ["Si", 0.5099, 0.2566, 0.3565], ["Si", 0.7515, 0.0011, 0.3574], ["Si", 0.5012, 0.7574, 0.3582], ["Si", 0.7518, 0.4997, 0.3569], ["Si", 0.125, 0.125, 0.3121], ["Si", 0.375, 0.375, 0.3121], ["Si", 0.125, 0.625, 0.3121], ["Si", 0.375, 0.875, 0.3121], ["Si", 0.625, 0.125, 0.3121], ["Si", 0.875, 0.375, 0.3121], ["Si", 0.625, 0.625, 0.3121], ["Si", 0.875, 0.875, 0.3121], ["Si", 0.0, 0.0, 0.2675], ["Si", 0.25, 0.25, 0.2675], ["Si", 0.0, 0.5, 0.2675], ["Si", 0.25, 0.75, 0.2675], ["Si", 0.5, 0.0, 0.2675], ["Si", 0.75, 0.25, 0.2675], ["Si", 0.5, 0.5, 0.2675], ["Si", 0.75, 0.75, 0.2675], ["Si", 0.125, 0.375, 0.2229], ["Si", 0.375, 0.125, 0.2229], ["Si", 0.125, 0.875, 0.2229], ["Si", 0.375, 0.625, 0.2229], ["Si", 0.625, 0.375, 0.2229], ["Si", 0.875, 0.125, 0.2229], ["Si", 0.625, 0.875, 0.2229], ["Si", 0.875, 0.625, 0.2229], ["Si", 0.0, 0.25, 0.1783], ["Si", 0.25, 0.0, 0.1783], ["Si", 0.0, 0.75, 0.1783], ["Si", 0.25, 0.5, 0.1783], ["Si", 0.5, 0.25, 0.1783], ["Si", 0.75, 0.0, 0.1783], ["Si", 0.5, 0.75, 0.1783], ["Si", 0.75, 0.5, 0.1783], ["Si", 0.125, 0.125, 0.1337], ["Si", 0.375, 0.375, 0.1337], ["Si", 0.125, 0.625, 0.1337], ["Si", 0.375, 0.875, 0.1337], ["Si", 0.625, 0.125, 0.1337], ["Si", 0.875, 0.375, 0.1337], ["Si", 0.625, 0.625, 0.1337], ["Si", 0.875, 0.875, 0.1337], ["Si", 0.0052, 0.998, 0.0892], ["Si", 0.2484, 0.2488, 0.0873], ["Si", 0.0044, 0.4987, 0.0885], ["Si", 0.2469, 0.7498, 0.0884], ["Si", 0.5044, 0.9966, 0.0867], ["Si", 0.7488, 0.2486, 0.089], ["Si", 0.5008, 0.501, 0.0887], ["Si", 0.7437, 0.7535, 0.0878], ["Si", 0.1266, 0.3755, 0.0402], ["Si", 0.3752, 0.1205, 0.0439], ["Si", 0.1248, 0.874, 0.0418], ["Si", 0.3718, 0.6242, 0.0443], ["Si", 0.625, 0.3743, 0.044], ["Si", 0.8806, 0.1241, 0.0461], ["Si", 0.6238, 0.8724, 0.0363], ["Si", 0.8744, 0.6264, 0.0478], ["Si", 0.9725, 0.2735, 0.9995], ["Si", 0.268, 0.9836, 0.9972], ["Si", 0.9802, 0.7576, 0.0005], ["Si", 0.2797, 0.4756, 0.9972], ["Si", 0.4844, 0.2611, 0.0004], ["Si", 0.7891, 0.98, 0.9985], ["Si", 0.4625, 0.763, 0.994], ["Si", 0.7689, 0.4893, 0.0026], ["O", 0.8731, 0.639, 0.8855], ["O", 0.9791, 0.4646, 0.4962], ["O", 0.9927, 0.1122, 0.6704], ["O", 0.8898, 0.5644, 0.6686], ["Hf", 0.7351, 0.5745, 0.6243], ["Hf", 0.2941, 0.5714, 0.7415], ["O", 0.6298, 0.7765, 0.7416], ["O", 0.2679, 0.6872, 0.8799], ["Hf", 0.7118, 0.9409, 0.6502], ["O", 0.0656, 0.8648, 0.9071], ["O", 0.3413, 0.2103, 0.4942], ["Hf", 0.466, 0.1473, 0.5378], ["O", 0.5744, 0.6335, 0.8645], ["Hf", 0.0709, 0.6858, 0.897], ["O", 0.7379, 0.6949, 0.4936], ["O", 0.8215, 0.1887, 0.7861], ["Hf", 0.7854, 0.8735, 0.7628], ["Ba", 0.435, 0.7911, 0.5413], ["Hf", 0.0013, 0.4604, 0.7095], ["Hf", 0.2193, 0.2594, 0.7208], ["O", 0.1213, 0.9939, 0.8203], ["O", 0.6075, 0.3179, 0.8193], ["O", 0.5292, 0.4346, 0.9032], ["O", 0.3678, 0.8766, 0.9831], ["O", 0.1658, 0.4406, 0.7629], ["O", 0.3868, 0.3889, 0.7309], ["O", 0.6388, 0.2569, 0.7418], ["O", 0.2633, 0.526, 0.947], ["Hf", 0.7106, 0.5246, 0.8942], ["Hf", 0.9481, 0.7443, 0.6818], ["O", 0.7656, 0.7523, 0.64], ["O", 0.8145, 0.5167, 0.5694], ["O", 0.4345, 0.552, 0.7874], ["O", 0.4354, 0.1949, 0.8514], ["O", 0.1049, 0.6293, 0.7024], ["O", 0.2678, 0.7916, 0.4931], ["O", 0.296, 0.898, 0.6365], ["Hf", 0.4772, 0.8875, 0.7428], ["O", 0.9216, 0.4965, 0.7683], ["O", 0.306, 0.9532, 0.8674], ["O", 0.8685, 0.3228, 0.716], ["O", 0.0019, 0.2725, 0.5775], ["O", 0.9496, 0.0727, 0.8757], ["O", 0.4864, 0.7918, 0.8046], ["Hf", 0.6618, 0.5525, 0.5231], ["O", 0.7492, 0.3417, 0.9029], ["Hf", 0.8438, 0.1833, 0.9117], ["Hf", 0.3215, 0.794, 0.8294], ["Hf", 0.644, 0.1188, 0.7991], ["O", 0.2163, 0.702, 0.7847], ["O", 0.878, 0.8623, 0.9825], ["O", 0.5278, 0.9444, 0.6757], ["O", 0.8709, 0.8622, 0.4602], ["O", 0.4885, 0.2275, 0.6634], ["Hf", 0.5553, 0.3731, 0.7055], ["O", 0.8119, 0.9756, 0.5968], ["O", 0.302, 0.244, 0.783], ["O", 0.7199, 0.9603, 0.8155], ["O", 0.378, 0.4005, 0.4515], ["Hf", 0.7726, 0.376, 0.7776], ["O", 0.5081, 0.5717, 0.489], ["O", 0.6477, 0.4974, 0.7464], ["O", 0.292, 0.9236, 0.7776], ["O", 0.7009, 0.0285, 0.7368], ["Hf", 0.6074, 0.6397, 0.7963], ["O", 0.3225, 0.5787, 0.6749], ["O", 0.3387, 0.0945, 0.5794], ["Hf", 0.5671, 0.2544, 0.893], ["Hf", 0.6248, 0.249, 0.6152], ["Ba", 0.7755, 0.8693, 0.8883], ["Hf", 0.0918, 0.8578, 0.7749], ["O", 0.3819, 0.367, 0.9897], ["O", 0.8621, 0.2275, 0.4913], ["O", 0.5346, 0.2057, 0.9542], ["O", 0.6465, 0.4222, 0.6486], ["O", 0.7653, 0.7361, 0.8101], ["O", 0.1261, 0.3596, 0.6803], ["O", 0.0303, 0.9946, 0.4926], ["Hf", 0.4279, 0.3639, 0.8066], ["O", 0.0676, 0.5365, 0.8518], ["O", 0.067, 0.7907, 0.633], ["O", 0.1159, 0.8713, 0.7063], ["O", 0.2578, 0.1116, 0.6785], ["O", 0.7773, 0.2487, 0.5809], ["O", 0.7226, 0.5568, 0.9583], ["Hf", 0.1378, 0.0228, 0.8951], ["O", 0.49, 0.9884, 0.4989], ["O", 0.1682, 0.191, 0.8522], ["O", 0.7721, 0.0558, 0.952], ["O", 0.9356, 0.7485, 0.7509], ["Hf", 0.884, 0.3569, 0.538], ["O", 0.5668, 0.0705, 0.5987], ["Hf", 0.915, 0.6244, 0.8163], ["O", 0.7572, 0.1335, 0.6583], ["Hf", 0.9067, 0.1344, 0.6104], ["O", 0.1187, 0.6298, 0.4603], ["O", 0.9683, 0.3126, 0.8321], ["O", 0.9423, 0.9936, 0.7655], ["Hf", 0.2379, 0.737, 0.669], ["O", 0.852, 0.9089, 0.6917], ["O", 0.7517, 0.5095, 0.8257], ["Hf", 0.4002, 0.5697, 0.9056], ["Hf", 0.4124, 0.0589, 0.6411], ["O", 0.4785, 0.0519, 0.7788], ["O", 0.6903, 0.1302, 0.8706], ["O", 0.0358, 0.674, 0.9611], ["Hf", 0.9968, 0.1367, 0.8121], ["O", 0.0779, 0.1943, 0.7544], ["O", 0.4776, 0.6864, 0.9482], ["O", 0.9913, 0.2167, 0.9502], ["O", 0.6016, 0.6208, 0.5798], ["Ba", 0.1417, 0.1539, 0.5294], ["Hf", 0.8572, 0.1326, 0.7189], ["Hf", 0.138, 0.3835, 0.8283], ["O", 0.2119, 0.0477, 0.9536], ["Ba", 0.9572, 0.8314, 0.5487], ["O", 0.0552, 0.0233, 0.594], ["Hf", 0.126, 0.9877, 0.6529], ["Hf", 0.3109, 0.0826, 0.8171], ["O", 0.5286, 0.2998, 0.564], ["O", 0.0238, 0.7695, 0.8312], ["O", 0.8676, 0.3794, 0.9902], ["O", 0.3581, 0.7658, 0.7181], ["O", 0.6201, 0.1579, 0.4736], ["O", 0.3146, 0.4311, 0.8517], ["O", 0.7102, 0.3856, 0.4996]]}, "structure_after_r2scan": {"lattice_angstrom": [[10.88, 0.0, 0.0], [0.0, 10.88, 0.0], [0.0, 0.0, 30.504]], "sites_fractional": [["Si", 0.9845, 0.9805, 0.4441], ["Si", 0.3063, 0.2726, 0.4434], ["Si", 0.024, 0.5151, 0.4491], ["Si", 0.2224, 0.7323, 0.4462], ["Si", 0.5339, 0.0266, 0.4487], ["Si", 0.7459, 0.2289, 0.4481], ["Si", 0.4768, 0.5065, 0.4427], ["Si", 0.7798, 0.7691, 0.4444], ["Si", 0.1305, 0.3666, 0.4065], ["Si", 0.3935, 0.1235, 0.3993], ["Si", 0.1261, 0.8761, 0.4007], ["Si", 0.3655, 0.6341, 0.3984], ["Si", 0.6341, 0.3841, 0.4076], ["Si", 0.8743, 0.1213, 0.4004], ["Si", 0.6286, 0.8743, 0.4043], ["Si", 0.8819, 0.6198, 0.4024], ["Si", 0.002, 0.2499, 0.3583], ["Si", 0.2537, 0.0021, 0.3573], ["Si", 0.0012, 0.7505, 0.3564], ["Si", 0.2469, 0.4966, 0.357], ["Si", 0.5123, 0.259, 0.3572], ["Si", 0.7492, 0.9982, 0.3562], ["Si", 0.5004, 0.7539, 0.3572], ["Si", 0.7517, 0.5007, 0.3578], ["Si", 0.125, 0.125, 0.3121], ["Si", 0.375, 0.375, 0.3121], ["Si", 0.125, 0.625, 0.3121], ["Si", 0.375, 0.875, 0.3121], ["Si", 0.625, 0.125, 0.3121], ["Si", 0.875, 0.375, 0.3121], ["Si", 0.625, 0.625, 0.3121], ["Si", 0.875, 0.875, 0.3121], ["Si", 0.0, 0.0, 0.2675], ["Si", 0.25, 0.25, 0.2675], ["Si", 0.0, 0.5, 0.2675], ["Si", 0.25, 0.75, 0.2675], ["Si", 0.5, 0.0, 0.2675], ["Si", 0.75, 0.25, 0.2675], ["Si", 0.5, 0.5, 0.2675], ["Si", 0.75, 0.75, 0.2675], ["Si", 0.125, 0.375, 0.2229], ["Si", 0.375, 0.125, 0.2229], ["Si", 0.125, 0.875, 0.2229], ["Si", 0.375, 0.625, 0.2229], ["Si", 0.625, 0.375, 0.2229], ["Si", 0.875, 0.125, 0.2229], ["Si", 0.625, 0.875, 0.2229], ["Si", 0.875, 0.625, 0.2229], ["Si", 0.0, 0.25, 0.1783], ["Si", 0.25, 0.0, 0.1783], ["Si", 0.0, 0.75, 0.1783], ["Si", 0.25, 0.5, 0.1783], ["Si", 0.5, 0.25, 0.1783], ["Si", 0.75, 0.0, 0.1783], ["Si", 0.5, 0.75, 0.1783], ["Si", 0.75, 0.5, 0.1783], ["Si", 0.125, 0.125, 0.1337], ["Si", 0.375, 0.375, 0.1337], ["Si", 0.125, 0.625, 0.1337], ["Si", 0.375, 0.875, 0.1337], ["Si", 0.625, 0.125, 0.1337], ["Si", 0.875, 0.375, 0.1337], ["Si", 0.625, 0.625, 0.1337], ["Si", 0.875, 0.875, 0.1337], ["Si", 0.0048, 0.9978, 0.0898], ["Si", 0.2453, 0.25, 0.0876], ["Si", 0.0022, 0.4982, 0.0881], ["Si", 0.2455, 0.7512, 0.0888], ["Si", 0.5018, 0.9972, 0.0874], ["Si", 0.7498, 0.2482, 0.0898], ["Si", 0.5013, 0.5022, 0.0893], ["Si", 0.7447, 0.7487, 0.0869], ["Si", 0.1207, 0.3739, 0.039], ["Si", 0.369, 0.1191, 0.0449], ["Si", 0.121, 0.8733, 0.042], ["Si", 0.3718, 0.6262, 0.0456], ["Si", 0.6247, 0.3728, 0.0455], ["Si", 0.879, 0.1224, 0.047], ["Si", 0.6188, 0.871, 0.0377], ["Si", 0.8716, 0.6173, 0.0446], ["Si", 0.9715, 0.2608, 0.9973], ["Si", 0.2609, 0.9851, 0.9976], ["Si", 0.9731, 0.7613, 0.001], ["Si", 0.2775, 0.4792, 0.0003], ["Si", 0.4778, 0.2644, 0.005], ["Si", 0.7798, 0.9806, 0.0017], ["Si", 0.4573, 0.7663, 0.995], ["Si", 0.7654, 0.4743, 0.9998], ["O", 0.8393, 0.6621, 0.8861], ["O", 0.9756, 0.4655, 0.4965], ["O", 0.9506, 0.1348, 0.6739], ["O", 0.8558, 0.5919, 0.6694], ["Hf", 0.707, 0.5993, 0.6244], ["Hf", 0.2665, 0.6012, 0.7428], ["O", 0.5928, 0.7982, 0.7437], ["O", 0.2389, 0.7214, 0.8825], ["Hf", 0.6754, 0.9646, 0.6434], ["O", 0.0317, 0.899, 0.9069], ["O", 0.3171, 0.2022, 0.4917], ["Hf", 0.4383, 0.145, 0.5367], ["O", 0.5495, 0.6562, 0.8641], ["Hf", 0.0407, 0.7194, 0.8945], ["O", 0.7392, 0.7271, 0.4944], ["O", 0.7843, 0.204, 0.7884], ["Hf", 0.7494, 0.8961, 0.7641], ["Ba", 0.4005, 0.8078, 0.5486], ["Hf", 0.9731, 0.4889, 0.7091], ["Hf", 0.2068, 0.2937, 0.7226], ["O", 0.0802, 0.0172, 0.8255], ["O", 0.5866, 0.3281, 0.8173], ["O", 0.4938, 0.449, 0.8921], ["O", 0.3628, 0.88, 0.9832], ["O", 0.1334, 0.471, 0.7609], ["O", 0.3578, 0.4146, 0.7233], ["O", 0.6313, 0.2756, 0.7356], ["O", 0.2589, 0.5368, 0.9513], ["Hf", 0.6843, 0.5419, 0.893], ["Hf", 0.9088, 0.7749, 0.6816], ["O", 0.7364, 0.7806, 0.6383], ["O", 0.7965, 0.5504, 0.5722], ["O", 0.4045, 0.5705, 0.7882], ["O", 0.4019, 0.2236, 0.8561], ["O", 0.0659, 0.6599, 0.7017], ["O", 0.2641, 0.7913, 0.4918], ["O", 0.2611, 0.925, 0.6384], ["Hf", 0.4461, 0.9186, 0.7439], ["O", 0.8821, 0.5349, 0.764], ["O", 0.2733, 0.9971, 0.8663], ["O", 0.8542, 0.3382, 0.7198], ["O", 0.9655, 0.306, 0.5804], ["O", 0.911, 0.1169, 0.8744], ["O", 0.4493, 0.8182, 0.8063], ["Hf", 0.6462, 0.5947, 0.5239], ["O", 0.7182, 0.3551, 0.9012], ["Hf", 0.8101, 0.1994, 0.9186], ["Hf", 0.2859, 0.8346, 0.831], ["Hf", 0.6086, 0.1368, 0.8026], ["O", 0.1854, 0.7319, 0.7864], ["O", 0.869, 0.8654, 0.9851], ["O", 0.4945, 0.9675, 0.677], ["O", 0.882, 0.8733, 0.4582], ["O", 0.4615, 0.2462, 0.6624], ["Hf", 0.5308, 0.3944, 0.7047], ["O", 0.7901, 0.0048, 0.5951], ["O", 0.2823, 0.3061, 0.7909], ["O", 0.6887, 0.9789, 0.8185], ["O", 0.381, 0.3971, 0.4566], ["Hf", 0.7527, 0.3937, 0.7778], ["O", 0.4977, 0.5941, 0.4864], ["O", 0.6158, 0.5164, 0.7478], ["O", 0.252, 0.956, 0.7787], ["O", 0.6492, 0.0465, 0.7422], ["Hf", 0.5745, 0.6643, 0.7955], ["O", 0.2847, 0.6119, 0.6767], ["O", 0.3111, 0.1022, 0.5783], ["Hf", 0.5389, 0.2656, 0.8973], ["Hf", 0.5909, 0.2708, 0.6127], ["Ba", 0.7219, 0.8831, 0.8913], ["Hf", 0.0558, 0.8896, 0.7761], ["O", 0.3787, 0.3708, 0.9907], ["O", 0.8375, 0.2481, 0.4899], ["O", 0.5314, 0.2135, 0.9583], ["O", 0.6157, 0.4427, 0.6468], ["O", 0.7328, 0.7548, 0.8096], ["O", 0.0938, 0.3735, 0.6837], ["O", 0.0334, 0.0191, 0.492], ["Hf", 0.4115, 0.3985, 0.8214], ["O", 0.0357, 0.5619, 0.8507], ["O", 0.0293, 0.8269, 0.6347], ["O", 0.0834, 0.9031, 0.7082], ["O", 0.2312, 0.1427, 0.6787], ["O", 0.7439, 0.2697, 0.5794], ["O", 0.7078, 0.5464, 0.9582], ["Hf", 0.1003, 0.0614, 0.9003], ["O", 0.4827, 0.9917, 0.4988], ["O", 0.1292, 0.2271, 0.8543], ["O", 0.7544, 0.0568, 0.9555], ["O", 0.9021, 0.7818, 0.7504], ["Hf", 0.8474, 0.3836, 0.5354], ["O", 0.5404, 0.0776, 0.5998], ["Hf", 0.8836, 0.6455, 0.8164], ["O", 0.7165, 0.1564, 0.6566], ["Hf", 0.8783, 0.167, 0.6116], ["O", 0.1221, 0.6248, 0.4597], ["O", 0.9407, 0.3489, 0.8163], ["O", 0.9073, 0.0241, 0.765], ["Hf", 0.2005, 0.7706, 0.6716], ["O", 0.8006, 0.939, 0.6929], ["O", 0.7272, 0.525, 0.8268], ["Hf", 0.3685, 0.5947, 0.905], ["Hf", 0.3814, 0.0801, 0.6414], ["O", 0.4365, 0.0852, 0.7808], ["O", 0.6557, 0.1388, 0.8768], ["O", 0.0267, 0.6905, 0.958], ["Hf", 0.9629, 0.1625, 0.8111], ["O", 0.1081, 0.1892, 0.7651], ["O", 0.4731, 0.6952, 0.9479], ["O", 0.9901, 0.1959, 0.948], ["O", 0.5736, 0.6511, 0.5817], ["Ba", 0.112, 0.2011, 0.53], ["Hf", 0.7986, 0.1539, 0.7181], ["Hf", 0.1147, 0.4095, 0.8265], ["O", 0.2027, 0.0521, 0.955], ["Ba", 0.9371, 0.8662, 0.5489], ["O", 0.0315, 0.0642, 0.5962], ["Hf", 0.0933, 0.0246, 0.656], ["Hf", 0.2615, 0.1226, 0.815], ["O", 0.4922, 0.3017, 0.5612], ["O", 0.9872, 0.7955, 0.8309], ["O", 0.8538, 0.3541, 0.9809], ["O", 0.3263, 0.796, 0.7203], ["O", 0.6295, 0.1386, 0.4641], ["O", 0.2758, 0.4736, 0.858], ["O", 0.691, 0.4346, 0.5056]]}, "definitions": "The barrier for holes is the channel's valence edge less the insulator's, and that for electrons is the insulator's conduction edge less the channel's. By our own rule, the glass's valence edge passes over one filled level for every 20 anions, which in oxides usually puts it 0.2 to 0.7 eV under the highest, and with nitrogen can put it further. Its conduction edge passes over up to as many empty levels that are spread over fewer than ten atoms.", "run_times": ["r²SCAN and HSE06 on the channel's crystal in our DFT code (8 atoms): 26 s on 16 vCPUs (Intel Xeon).", "melt, quench and vibrations of the glass with PET-MAD, 6 runs (99 atoms): 970 to 2,578 s each on 4 vCPUs (AMD EPYC, Intel Xeon).", "r²SCAN relaxation of the glass in our DFT code, 6 runs (99 atoms): 268 to 733 s each on 16 vCPUs (Intel Xeon).", "levels of the glass in our DFT code, once with HSE06 and twice with dielectric-dependent PBE0, 6 runs (99 atoms): 452 to 945 s each on 16 vCPUs (AMD EPYC, Intel Xeon).", "melt and quench of the insulator on the channel with PET-MAD, 10 runs (214 atoms): 519 to 1,431 s each on 16 vCPUs (AMD EPYC, Intel Xeon).", "r²SCAN relaxation of the stack in our DFT code, 10 runs (214 atoms): 172 to 521 s each on 16 vCPUs (AMD EPYC, Intel Xeon)."]}